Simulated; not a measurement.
{"formula": "CaMoF6", "space_group": "R-3", "property": "surface energy and band edges", "of": {"face": "(1 0 -1 1)", "termination": "half a plane of Ca, with F at 0.71 Å beneath it as cut"}, "method": {"name": "r²SCAN+U (U = 2.7 eV on Mo) on a slab", "program": "dft"}, "notes": ["Those differ slightly, which adds to the error of any difference between the runs, and can by itself fail a check.", "The cut leaves half of one plane on each side, and a face that ends in a whole plane can have very different values.", "The cut breaks 10.4 Ca–F (2.25 Å) bonds per nm², for the two new faces together.", "The slab is bare and stoichiometric. A learned potential (PET-OMat) chose its cut and starting positions, from which r²SCAN+U relaxed it, with its middle held.", "The remaining notes are on the crystal's structure and ground state.", "The gap in r²SCAN+U may be too narrow, but a U on Mo or W can also open a gap in a crystal that is really a metal.", "r²SCAN+U can choose the wrong magnetic order, or give one to a crystal that really has none."], "caution": "Some of these results are doubtful; see the notes after them.", "structure": {"cell": {"a": 5.478, "c": 15.049}, "sites": [["Ca", "3a", 0, 0, 0], ["Mo", "3b", 0, 0, 0.5], ["F", "18f", 0.0274, 0.4022, 0.2448]], "relaxed_in": "r²SCAN+U (U = 2.7 eV on Mo)", "starting_structure": "a calculated one from the Materials Project", "slab": {"atoms": 48, "thickness_A": 13.6, "surface_cell": {"a": 5.93, "b": 9.76, "gamma": 95.1}}}, "values": {"surface_energy_J_per_m2": null, "ionisation_energy_eV": null, "electron_affinity_eV": null}, "ground_state": {"method": "r²SCAN+U", "program": "dft", "energy_above_hull_meV_per_atom": 0, "magnetic_order": "ferromagnetic", "kind_of_order_is_decided_in_this_method": false}, "notes_on_the_results": {"notes": ["More than 3.5 Å below the face, neighbouring atoms move 0.8 Å against each other as the slab relaxes, so it may no longer be a piece of this crystal. So its figures are unreliable, and none is given as a value.", "In the slab, the orbitals that have a U started from the crystal's own filling. The free atoms were slightly shaken. Some or all of the outer Mo ions ended in another filling than the crystal's. The outer ions' other fillings weren't searched, and one may lie lower.", "The remaining notes are on the crystal's structure and ground state.", "The magnetic order is undecided, since the lowest states are too close to rank with confidence.", "The gap depends on the order: in r²SCAN+U and on the same k-points, another state, with opposed spins and no net moment, has a gap that is 0.09 eV wider."], "on_the_method": {"known_error": "None applies, since it gives no value."}}, "run_times": {"this_property": ["The learned potential PET-OMat, first guess at the structure, which DFT may not use (8 atoms): 15 s on 4 vCPUs (Intel Xeon).", "The learned potential PET-OMat, screening and relaxations of candidate slabs, 3 runs (at most 96 atoms): from 2.3 min (1 face) to 11 min (14 faces) on 16 vCPUs, summing to 16 min.", "r²SCAN+U relaxation in a fixed cell, 13 runs (spin-polarised): from 16 s (8 atoms, 96 k-points, 5 steps) to 2.2 min (48 atoms, 6 k-points, cell with vacuum, 11 steps) on 16 vCPUs, summing to 13 min.", "r²SCAN+U single point, 4 runs (8 atoms, spin-polarised): from 14 s (80 k-points) to 31 s (240 k-points) on 4 vCPUs (AMD EPYC), summing to 75 s.", "r²SCAN+U single point, 15 runs (spin-polarised): from 11 s (16 atoms, 72 k-points) to 81 s (48 atoms, 12 k-points, cell with vacuum) on 16 vCPUs, summing to 9.7 min.", "r²SCAN+U single point with band energies, 3 runs (spin-polarised, cell with vacuum): from 84 s (32 atoms, 16 k-points, bands at 38 k-points) to 2.4 min (64 atoms, 12 k-points, bands at 22 k-points) on 16 vCPUs (AMD EPYC), summing to 5.2 min.", "r²SCAN+U single point with band energies (8 atoms, 4×4×4 k-mesh, bands at 1 k-point, spin-polarised): 8 s on 4 vCPUs (AMD EPYC).", "HSE06 single point with band energies (8 atoms, 4×4×4 k-mesh, bands at 1 k-point, spin-polarised): 21 s on 16 vCPUs (AMD EPYC).", "PBEsol+U single point, 2 runs (8 atoms, 25 k-points, spin-polarised): 4 to 6 s each on 4 vCPUs (AMD EPYC).", "PBEsol+U search for the lowest filling of the orbitals (8 atoms, 25 k-points, spin-polarised, light settings): 12 s on 4 vCPUs (AMD EPYC).", "HSE06 single point with band energies (8 atoms, 4×4×4 k-mesh, bands at 1 k-point, spin-polarised): 41 s on 16 vCPUs (AMD EPYC).", "HSE06 single point, 3 runs (spin-polarised, cell with vacuum): from 10 min (24 atoms, 9 k-points) to 53 min (48 atoms, 6 k-points) on 16 vCPUs, summing to 76 min.", "r²SCAN+U single point, 4 runs (spin-polarised, cell with vacuum): from 4.4 min (32 atoms, 16 k-points) to 49 min (40 atoms, 100 k-points) on 16 vCPUs, summing to 89 min.", "Together these used 56 vCPU-hours.", "These runs were for 5 cuts of its faces together."]}}